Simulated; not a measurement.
{"formula": "PtRh2S4", "space_group": "Fd-3m", "property": "band gap", "method": {"name": "HSE06, without phonons or spin–orbit coupling", "program": "dft", "known_error": "In our tests HSE06 closed several narrow gaps, of up to 0.3 eV, and an optical one of 0.75 eV. A zero can also be false where the real crystal has a lower symmetry."}, "notes": ["The calculation keeps the crystal's symmetry, so it could miss a gap that needs orbitals or charges to order, or atoms to pair."], "structure": {"origin_choice": 2, "cell": {"a": 9.865}, "sites": [["Pt", "8a", 0.125, 0.125, 0.125], ["Rh", "16d", 0.5, 0.5, 0.5], ["S", "32e", 0.2602, 0.2602, 0.2602]], "relaxed_in": "r²SCAN", "starting_structure": "a guess, made by putting other elements into another crystal's structure, and relaxing or resizing it with learned potentials"}, "values": {"band_gap_eV": 0.0, "band_gap_with_spin_orbit_eV": null}, "ground_state": {"method": "r²SCAN", "program": "dft", "energy_above_hull_meV_per_atom": 86, "band_gap_eV": 0.0, "band_gap_with_spin_orbit_eV": 0.0, "magnetic_order": "none"}, "notes_on_the_results": {"notes": ["HSE06 with spin–orbit coupling wasn't run, since so plain a metal would have no gap with it either."]}, "run_times": {"this_property": ["HSE06 single point with band energies (14 atoms, 4×4×4 k-mesh, bands at 4 k-points): 74 s on 16 vCPUs (AMD EPYC).", "HSE06 single point (14 atoms, 4×4×4 k-mesh): 25 s on 16 vCPUs (AMD EPYC).", "Together these used 26 vCPU-minutes."]}}